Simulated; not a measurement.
{"material": "amorphous Ge₄₀S₂₁Te₂₁Se₁₈", "family": "selector and phase-change alloys", "design": {"base": "Ge", "second": "Te", "second_percent": 21, "third": "S", "third_percent": 21, "fourth": "Se", "fourth_percent": 18}, "nominal_atomic_percent": {"Ge": 40.0, "S": 21.0, "Se": 18.0, "Te": 21.0}, "method": "One cell of this glass, which learned potentials quenched from the melt and DFT then relaxed. One cell's values scatter about the glass's. The melts were cooled under a load, which was chosen to bring six trial glasses near their measured densities. So fast a quench leaves more disorder than a real glass has, and the composition may really crystallise or unmix. VASP then calculated the cells in r²SCAN+rVV10 at one k-point, without spin. A cell counts as relaxed if no force is over 0.15 eV/Å. A learned potential proposes how the ions follow a strain or a field, and directions in which it slides are pinned. That can leave one cell's modulus a fifth too high. The moduli are Voigt's averages, an upper bound. Neighbours are counted within 0.4 Å of the sum of their covalent radii but not across four-membered rings, and their means are over the atoms. The mean bond length averages each kind of bond's median. The formation energy is from the elements' crystals and molecules, whose runs had their own cutoff and k-meshes, with no correction. The electrons' responses are plain r²SCAN's. The spectrum is of independent electrons on a finer mesh, with the empty bands raised by HSE06's shift. Tauc's line is fitted where α is 100,000 to 400,000 per cm. The index is at 1550 nm, from that spectrum alone. The index leaves out the defects' absorption, below the Tauc gap or under 0.25 eV in r²SCAN. A nearly gapless cell's index can be a fifth from the others'.", "check_against_measurements": {"summary": "Against measurements on chalcogenide films and glasses, this method's mean error, and its root-mean-square error in a change, were: density 3% low and 4% (32 cases, and 1 with no value); Young's modulus 14% low and 20% (32 cases); index 7% high and 11% (18 cases); dielectric constant κ 4% high and 24% (8 cases, and 2 with no value); Tauc gap 22% low and 29% (27 cases). Over amorphous materials of all sorts, they were 1% high and 2% for 50 bond lengths, and 1% high and 13% for 53 coordination numbers. Between like materials the Tauc gap did no better than predicting no change. There were too few cases to judge dielectric constant κ. No formation energy or thermal conductivity was compared.", "properties": {"density": {"bar": "met", "least_change_taken_as_resolved": "10%"}, "Young's modulus": {"bar": "missed, with an error in a change of 20%, against a bar of 13% and 44% for predicting no change", "least_change_taken_as_resolved": "22%"}, "refractive index": {"bar": "missed, with an error in a change of 11%, against a bar of 3.5% and 22% for predicting no change", "least_change_taken_as_resolved": "13%"}, "mean bond length": {"bar": "missed, with an error in a change of 2.7% among films, against a bar of 2% and 22% for predicting no change", "least_change_taken_as_resolved": "4%"}, "mean coordination number": {"bar": "missed, with an error in a change of 13% (15% among films), against a bar of 10% and 69% for predicting no change", "least_change_taken_as_resolved": "17%"}}, "failed": {"Tauc gap, between like materials": "an error in a change of 29%, against a bar of 9% and 24% for predicting no change"}}, "atoms_in_the_cell": {"Ge": 40, "S": 21, "Se": 18, "Te": 21}, "density_g_per_cm3": 4.503, "youngs_modulus_gpa": 24.041, "mean_coordination": 2.86, "mean_bond_length_angstrom": 2.473, "formation_energy_ev_per_atom": -0.12, "static_dielectric_constant": 14.971, "refractive_index": 3.167, "tauc_gap_ev": 0.856, "bulk_modulus_gpa": 17.799, "shear_modulus_gpa": 9.428, "electronic_dielectric_constant": 9.547, "hse06_gap_between_levels_at_gamma_ev": 1.364, "failures": [], "structure_from_the_learned_potential": {"cubic_cell_side_angstrom": 14.25, "positions_angstrom": {"Ge": [[3.944, 11.155, 6.229], [8.668, 1.283, 10.198], [10.667, 0.715, 2.963], [13.729, 6.547, 7.749], [4.789, 13.168, 7.501], [8.933, 8.813, 7.771], [7.087, 8.505, 10.044], [13.573, 5.686, 4.222], [3.158, 13.271, 0.155], [10.885, 11.913, 0.034], [12.81, 2.047, 9.894], [2.389, 6.618, 12.756], [1.895, 1.399, 3.254], [2.948, 11.08, 10.816], [2.968, 8.795, 1.544], [9.188, 5.067, 1.552], [3.424, 5.271, 2.411], [4.292, 8.236, 12.501], [1.603, 3.784, 8.026], [3.206, 0.664, 6.688], [11.493, 4.261, 3.672], [4.127, 2.771, 5.726], [5.57, 4.578, 6.519], [9.016, 7.052, 12.576], [11.097, 4.486, 12.367], [6.058, 5.38, 13.702], [11.684, 10.867, 7.57], [3.605, 0.723, 11.233], [4.276, 11.308, 3.707], [0.912, 5.791, 10.93], [2.149, 8.813, 8.021], [6.002, 4.7, 8.988], [11.55, 8.203, 5.367], [6.944, 13.976, 12.903], [13.442, 0.989, 5.522], [11.662, 13.392, 9.804], [7.765, 12.943, 2.235], [10.564, 11.588, 4.44], [7.127, 1.751, 8.275], [4.653, 7.945, 4.531]], "S": [[4.964, 7.884, 10.359], [3.846, 10.363, 12.888], [10.216, 12.221, 6.674], [0.173, 2.554, 4.047], [13.697, 4.293, 7.931], [2.576, 5.053, 9.581], [8.161, 9.053, 11.913], [5.129, 2.467, 8.986], [11.675, 6.517, 6.835], [9.44, 5.299, 3.748], [10.932, 6.674, 11.553], [8.149, 6.97, 8.807], [10.79, 9.292, 8.868], [2.493, 4.332, 6.075], [12.807, 9.977, 5.865], [7.483, 1.801, 11.979], [2.674, 7.451, 3.591], [9.011, 13.496, 4.026], [1.013, 7.421, 6.476], [11.826, 0.653, 8.221], [7.332, 10.196, 8.578]], "Se": [[13.217, 11.714, 9.151], [5.773, 9.522, 3.161], [9.333, 7.277, 0.68], [7.005, 4.093, 1.2], [7.859, 3.802, 7.242], [13.892, 7.554, 9.917], [5.426, 13.217, 2.802], [8.03, 0.585, 0.853], [5.787, 7.66, 0.015], [4.627, 8.838, 6.758], [1.701, 11.031, 6.864], [4.75, 0.82, 13.505], [7.607, 5.258, 11.897], [12.582, 0.107, 11.803], [9.171, 8.632, 5.429], [3.962, 2.669, 3.309], [12.397, 7.687, 3.257], [2.182, 13.819, 4.802]], "Te": [[9.13, 12.959, 10.108], [10.403, 3.299, 9.931], [13.298, 11.723, 1.094], [6.941, 14.146, 6.485], [1.9, 11.006, 2.637], [11.244, 10.231, 12.332], [1.421, 1.244, 8.484], [12.7, 13.217, 3.662], [13.924, 10.218, 12.895], [1.672, 13.154, 12.022], [13.817, 4.068, 12.285], [3.629, 4.381, 13.403], [5.102, 12.824, 10.1], [1.297, 0.883, 0.855], [0.691, 4.916, 1.906], [10.465, 0.157, 13.543], [10.946, 2.217, 5.28], [0.681, 7.423, 0.39], [11.235, 3.554, 1.124], [6.155, 5.874, 4.325], [8.764, 10.827, 1.129]]}}, "structure_relaxed_by_dft": {"cubic_cell_side_angstrom": 14.148, "positions_angstrom": {"Ge": [[3.895, 11.025, 6.239], [8.548, 1.268, 10.198], [10.305, 0.814, 2.896], [13.583, 6.524, 7.667], [4.798, 13.04, 7.434], [8.871, 8.84, 7.631], [7.027, 8.512, 9.909], [13.603, 5.643, 4.228], [2.822, 13.193, 0.228], [10.794, 11.78, 0.013], [12.709, 2.103, 9.875], [2.377, 6.708, 12.656], [1.781, 1.418, 3.284], [2.943, 11.009, 10.795], [2.897, 8.637, 1.577], [9.222, 4.886, 1.473], [3.422, 5.118, 2.281], [4.33, 8.281, 12.481], [1.574, 3.76, 7.955], [3.17, 0.575, 6.583], [11.549, 4.145, 3.711], [4.142, 2.708, 5.719], [5.684, 4.531, 6.386], [8.968, 7.029, 12.38], [10.979, 4.57, 12.31], [6.051, 5.348, 13.591], [11.699, 10.867, 7.47], [3.563, 0.786, 11.169], [4.154, 11.174, 3.734], [0.916, 5.854, 10.834], [2.098, 8.695, 8.098], [5.924, 4.712, 8.868], [11.513, 8.204, 5.257], [6.715, 13.789, 12.838], [13.366, 0.782, 5.604], [11.636, 13.314, 9.836], [7.598, 12.678, 2.168], [10.578, 11.461, 4.302], [7.088, 1.758, 8.225], [4.648, 7.792, 4.53]], "S": [[4.913, 7.891, 10.312], [3.914, 10.411, 12.893], [10.3, 12.251, 6.515], [0.179, 2.527, 4.345], [13.553, 4.27, 7.865], [2.557, 5.057, 9.496], [8.129, 9.059, 11.773], [5.057, 2.483, 8.851], [11.537, 6.517, 6.738], [9.43, 5.088, 3.684], [10.838, 6.652, 11.264], [8.072, 6.981, 8.649], [10.716, 9.328, 8.758], [2.559, 4.324, 6.054], [12.849, 9.925, 5.796], [7.232, 1.744, 11.909], [2.693, 7.184, 3.6], [8.844, 13.2, 3.953], [1.026, 7.373, 6.438], [11.723, 0.67, 8.233], [7.244, 10.203, 8.434]], "Se": [[13.203, 11.656, 9.131], [5.728, 9.458, 3.223], [9.483, 7.099, 0.57], [6.976, 3.997, 1.148], [7.912, 3.772, 7.166], [13.755, 7.587, 9.813], [5.281, 13.061, 2.744], [7.856, 0.48, 0.843], [5.838, 7.619, 0.062], [4.494, 8.689, 6.773], [1.73, 11.069, 7.126], [4.552, 0.752, 13.53], [7.555, 5.217, 11.752], [12.501, 0.219, 11.841], [9.143, 8.728, 5.283], [3.92, 2.58, 3.286], [12.336, 7.579, 3.164], [2.08, 13.64, 4.709]], "Te": [[9.104, 12.84, 10.057], [10.27, 3.302, 9.932], [13.194, 11.699, 1.09], [6.934, 14.072, 6.416], [1.746, 10.708, 2.822], [11.338, 10.069, 12.262], [1.376, 1.207, 8.383], [12.485, 13.304, 3.386], [14.07, 10.009, 12.774], [1.587, 13.088, 11.868], [13.708, 4.167, 12.232], [3.605, 4.418, 13.215], [5.109, 12.784, 10.031], [1.069, 1.056, 0.867], [0.726, 4.852, 1.863], [10.308, 0.165, 13.51], [10.89, 2.123, 5.317], [0.565, 7.486, 0.355], [11.37, 3.441, 1.127], [6.428, 5.97, 4.373], [8.619, 10.62, 0.979]]}}, "run_times": ["melt and quench on a learned NEP in LAMMPS, and an anneal on PET-MAD-S 1.6, 6 runs (100 atoms): 1,198 to 1,264 s each on 4 vCPUs (AMD EPYC).", "r²SCAN+rVV10 relaxation in VASP, 6 runs (100 atoms): 361 to 944 s each on 16 vCPUs (AMD EPYC, Intel Xeon).", "r²SCAN response to a field in VASP, 4 runs (100 atoms): 1,571 to 3,294 s each on 16 vCPUs (AMD EPYC, Intel Xeon).", "r²SCAN+rVV10 force constants in VASP, 4 runs (100 atoms): 514 to 706 s each on 16 vCPUs (AMD EPYC, Intel Xeon).", "r²SCAN+rVV10 elastic constants in VASP, 6 runs (100 atoms): 737 to 891 s each on 16 vCPUs (AMD EPYC, Intel Xeon).", "HSE06 levels in VASP, 4 runs (100 atoms): 145 to 241 s each on 16 vCPUs (AMD EPYC, Intel Xeon).", "r²SCAN optical spectrum in VASP, 4 runs (100 atoms): 427 to 840 s each on 16 vCPUs (AMD EPYC, Intel Xeon)."]}